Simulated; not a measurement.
{"formula": "Sr6CrRu2O12", "space_group": "C2/m", "property": "Mössbauer parameters", "of": {"nucleus": "99Ru"}, "method": {"name": "r²SCAN", "program": "dft", "known_error": "In our tests its isomer shifts missed 11 measured ones by 0.06 mm/s on average, of a range of 1.9."}, "notes": ["The parameters are for atoms at rest. Velocities are for the γ ray of 89.4 keV. They are calculated without the U, on the structure and in the magnetic order that r²SCAN+U gave.", "The hyperfine field rests on the calculated magnetic order, leaves out its orbital and dipolar parts, which can be as large, and isn't given as a value. In our tests on two oxides, with parallel spins, it was 0.9 and 2.9 times the measured one.", "The isomer shift is against Ru metal, from the density at the nucleus by a straight line that is fitted to the measured shifts of 11 sites. Four of those are complex ions, which we calculated in salts of our own choice. We haven't compared this nucleus's calculated couplings with measured ones.", "The remaining notes are on the crystal's structure and ground state.", "r²SCAN+U can choose the wrong magnetic order, or give one to a crystal that really has none."], "caution": "Some of these results are doubtful; see the notes after them.", "values": {"sites": {"Ru": {"isomer_shift_mm_per_s": -0.14, "quadrupole_coupling_mm_per_s": null, "contact_hyperfine_field_T": null}}}, "structure": {"cell": {"a": 16.472, "b": 5.49, "c": 6.868, "beta": 113.56}, "sites": [["Sr", "4i", 0.1152, 0, 0.7077], ["Sr", "4i", 0.2115, 0, 0.289], ["Sr", "4i", 0.4517, 0, 0.7117], ["Cr", "2a", 0, 0, 0], ["Ru", "4i", 0.3346, 0, 1.0004], ["O", "4e", 0.25, 0.25, 0], ["O", "4i", 0.0541, 0, 0.3218], ["O", "4i", 0.2804, 0, 0.6809], ["O", "4i", 0.3862, 0, 0.3186], ["O", "8j", 0.083, 0.2502, -0.0002]], "relaxed_in": "r²SCAN+U (U = 1 eV on Cr)", "starting_structure": "a guess, made by putting other elements into another crystal's structure, and relaxing or resizing it with learned potentials"}, "ground_state": {"method": "r²SCAN+U", "program": "dft", "energy_above_hull_meV_per_atom": 6, "magnetic_order": "ferrimagnetic", "kind_of_order_is_decided_in_this_method": false}, "notes_on_the_results": {"notes": ["At Ru the quadrupole coupling comes out as 0.12 mm/s in size. That isn't given as a value, since a coarser mesh of k-points changes it by 0.04 mm/s.", "At Ru the calculation gives a contact hyperfine field of −36.8 T, counted as positive along the crystal's net spin moment.", "The remaining notes are on the crystal's structure and ground state.", "The magnetic order is undecided, since the lowest states are too close to rank with confidence.", "The electrons with a U may settle in several states, and this is the lowest that a search found in this cell.", "The crystal comes out as a metal with its U, which suits insulators: a U favours moments, and an order of charges or orbitals that would open a gap can be missed.", "The ground state leaves out spin–orbit coupling, which is strong on Ru, and can change or remove the moments, and with them the order and any gap."]}, "run_times": {"this_property": ["r²SCAN single point (21 atoms, 36 k-points, spin-polarised): 49 s on 4 vCPUs (AMD EPYC).", "r²SCAN single point (21 atoms, 315 k-points, spin-polarised): 78 s on 16 vCPUs (AMD EPYC).", "r²SCAN single point with electric field gradients, 2 runs (21 atoms, spin-polarised): 78 s (315 k-points) and 3.2 min (768 k-points) on 16 vCPUs (AMD EPYC).", "Together these used 96 vCPU-minutes."]}}